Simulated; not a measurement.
{"formula": "C14H13BrN2OS", "space_group": "P-1", "property": "orbital make-up of the electronic states", "method": {"name": "r²SCAN+rVV10, with Löwdin's projections of the states", "program": "our DFT code", "known_error": "In our tests on 61 crystals, our DFT code and VASP agreed within 0.05 eV on a centre and 1 point on a share nine times in ten, but another choice of orbitals often changes a share by 10 to 60% of itself, and typically moves a centre by 0.1 eV, or by 0.3 for an early metal's d and 0.7 for a metal's p."}, "notes": ["Our DFT code projects the states on free atoms' orbitals, made orthogonal by Löwdin's method, and our own script averages over energy, so counts and shares are approximate.", "A shell's centre is the mean energy of the middle 80% of its filled states, over all its element's atoms, and its marks are the means around their 10% and 90% points. Its count includes its share of the bonds, so a formally empty shell has one too.", "Energies are from the valence-band top, and states are counted down to −12 eV. A shell may have gaps between its marks, so its centre is a mean and needn't be a level. Weight in a distant band can pull a mark far out, and the centre too.", "The shares of the highest filled and the lowest empty state are means over any states that are degenerate with them. Those within 0.3 eV can differ, since a flatter band nearby can outweigh that state.", "The rest of the states lies in shells that aren't named, such as most elements' outer s, or in no orbital, as between the atoms.", "These states are calculated without spin–orbit coupling, which would split Br 4p.", "The remaining notes are on the crystal's structure and ground state.", "In a crystal of molecules, the gap in r²SCAN+rVV10 was typically 35 to 45% narrower than by G₀W₀ in our tests."], "caution": "Some of these results are doubtful; see the notes after them.", "structure": {"cell": {"a": 6.98, "b": 7.99, "c": 12.927, "alpha": 105.4, "beta": 91.68, "gamma": 103.27}, "sites": [["C", "2i", 0.0131, 0.3721, 0.1159], ["C", "2i", 0.0717, 0.4968, 0.2162], ["C", "2i", 0.1566, 0.3268, 0.0494], ["C", "2i", 0.2708, 0.5778, 0.2491], ["C", "2i", 0.2722, 0.8741, 0.6782], ["C", "2i", 0.2996, 1.0043, 0.3134], ["C", "2i", 0.3323, 0.7209, 0.3563], ["C", "2i", 0.3312, 0.2769, 0.5763], ["C", "2i", 0.3565, 0.4019, 0.0817], ["C", "2i", 0.3736, 0.0425, 0.6532], ["C", "2i", 0.3921, 0.1698, 0.281], ["C", "2i", 0.404, 0.8291, 0.7576], ["C", "2i", 0.4123, 0.529, 0.181], ["C", "2i", 0.4256, 0.8996, 0.3397], ["H", "2i", 0.0384, 0.4664, 0.7305], ["H", "2i", 0.1419, 0.6884, 0.9107], ["H", "2i", 0.1081, 0.1046, 0.6245], ["H", "2i", 0.1296, 0.8866, 0.7077], ["H", "2i", 0.2005, 0.7288, 0.3993], ["H", "2i", 0.2372, 0.765, 0.6028], ["H", "2i", 0.2883, 0.1834, 0.2207], ["H", "2i", 0.3354, 0.6975, 0.767], ["H", "2i", 0.4003, 0.2836, 0.3521], ["H", "2i", 0.4171, 0.9271, 0.8366], ["H", "2i", 0.4138, 0.5756, 0.4581], ["H", "2i", 0.4666, 0.3631, 0.0294], ["H", "2i", 0.4314, 0.4095, 0.7955], ["O", "2i", 0.1185, 0.9607, 0.3178], ["N", "2i", 0.2574, 0.1384, 0.6193], ["N", "2i", 0.4729, 0.6755, 0.424], ["S", "2i", 0.1777, 0.3749, 0.5245], ["Br", "2i", 0.0768, 0.1666, 0.9097]], "relaxed_in": "r²SCAN+rVV10", "starting_structure": "a measured one from the Crystallography Open Database"}, "values": {"filled_shells": {"C 2p": {"electrons_per_atom": 2.7, "centre_eV": -5.08, "lower_mark_eV": -9.3, "upper_mark_eV": -1.4}, "H 1s": {"electrons_per_atom": 0.7, "centre_eV": -5.71, "lower_mark_eV": -10.1, "upper_mark_eV": -2.8}, "O 2p": {"electrons_per_atom": 4.6, "centre_eV": -3.3, "lower_mark_eV": -7.0, "upper_mark_eV": -0.5}, "N 2p": {"electrons_per_atom": 3.6, "centre_eV": -6.03, "lower_mark_eV": -10.7, "upper_mark_eV": -0.8}, "S 3p": {"electrons_per_atom": 4.4, "centre_eV": -1.29, "lower_mark_eV": -4.9, "upper_mark_eV": -0.1}, "Br 4p": {"electrons_per_atom": 5.0, "centre_eV": -2.38, "lower_mark_eV": -5.5, "upper_mark_eV": -0.8}}, "shares_within_0.3_eV_of_the_valence_band_top_percent": {"S 3p": 46, "C 2p": 29, "N 2p": 12, "O 2p": 7, "Br 4p": 3, "H 1s": 2, "the rest": 2}, "shares_within_0.3_eV_of_the_conduction_band_bottom_percent": {"C 2p": 65, "O 2p": 11, "S 3p": 9, "N 2p": 6, "H 1s": 4, "the rest": 4}, "shares_of_the_highest_filled_state_percent": {"S 3p": 40, "C 2p": 34, "N 2p": 13, "O 2p": 7, "Br 4p": 4, "H 1s": 1, "the rest": 1}, "shares_of_the_lowest_empty_state_percent": {"C 2p": 65, "O 2p": 12, "S 3p": 9, "N 2p": 5, "H 1s": 4, "the rest": 5}}, "ground_state": {"method": "r²SCAN+rVV10", "program": "our DFT code", "energy_above_hull_meV_per_atom": 212, "magnetic_order": "none"}, "notes_on_the_results": {"notes": ["What a shell has below the lowest energy that is counted, as in the 2s bands of N, O and F, is left out, so its count can be short. That limit may run through a band here, so the marks and centres of H 1s and N 2p may depend on it.", "The remaining notes are on the crystal's structure and ground state.", "Its volume ends 6% smaller than in the measured structure from which it began. The calculation leaves out thermal and zero-point expansion."]}, "run_times": {"this_property": ["Our DFT code, r²SCAN+rVV10 single point with density of states (64 atoms, 48 k-points, 320-point k-mesh for the density of states): 2.8 min on 16 vCPUs (AMD EPYC)."]}}